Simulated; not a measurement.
{"material": "amorphous Al₅₃Si₂₉B₁₈ oxide", "family": "silicate glasses and oxynitrides", "design": {"base": "Al", "second": "Si", "second_percent": 29, "third": "B", "third_percent": 18, "fourth": null, "fourth_percent": 0, "nitrogen": 0}, "nominal_atomic_percent": {"Al": 20.04, "B": 6.81, "O": 62.19, "Si": 10.96}, "method": "One cell of this glass, which learned potentials quenched from the melt and DFT then relaxed. One cell's values scatter about the glass's. Springs kept the hot anions from pairing. So fast a quench leaves more disorder than a real glass has, and the composition may really crystallise or unmix. VASP then calculated the cells in r²SCAN+rVV10 at one k-point, without spin. A learned potential proposes how the ions follow a strain or a field, and directions in which it slides are pinned. That can leave one cell's modulus a fifth too high. The moduli are Voigt's averages, an upper bound. Neighbours are counted within 1.32 times the cation's usual distance to its three nearest anions, and their means are over the cations. The mean bond length averages each kind of bond's median. The formation energy is from the elements' crystals and molecules, with no correction. The electrons' responses are plain r²SCAN's. The spectrum is of independent electrons on a finer mesh, with the empty bands raised by HSE06's shift. Tauc's line is fitted where α is 30,000 to 200,000 per cm, and no gap is given where it ends well below the cells' lowest transitions. The index is at 633 nm, from ε∞ in a finite field, with that spectrum's dispersion.", "check_against_measurements": {"summary": "Against measurements on dense films and bulk glasses of oxides and oxynitrides, this method's mean error, and its root-mean-square error in a change, were: density 1% low and 5% (45 cases); Young's modulus 18% low and 21% (29 cases); index 1% high and 3% (34 cases); dielectric constant κ 3% low and 37% (76 cases); Tauc gap 13% low and 23% (31 cases, and 1 with no value). Over amorphous materials of all sorts, they were 1% high and 2% for 50 bond lengths, and 1% high and 13% for 53 coordination numbers. No formation energy or thermal conductivity was compared.", "properties": {"density": {"bar": "met", "least_change_taken_as_resolved": "12%"}, "Young's modulus": {"bar": "missed, with an error in a change of 21% (23% among films), against a bar of 11% and 64% for predicting no change", "least_change_taken_as_resolved": "26%"}, "refractive index": {"bar": "missed, with an error in a change of 4.1% among films, against a bar of 3.5% and 19% for predicting no change", "least_change_taken_as_resolved": "7%"}, "dielectric constant κ": {"bar": "missed, with an error in a change of 37% (45% among films), against a bar of 15% and 90% for predicting no change", "least_change_taken_as_resolved": "57%"}, "Tauc gap": {"bar": "missed, with an error in a change of 23%, against a bar of 9% and 39% for predicting no change", "least_change_taken_as_resolved": "26%"}, "mean bond length": {"bar": "missed, with an error in a change of 2.7% among films, against a bar of 2% and 22% for predicting no change", "least_change_taken_as_resolved": "4%"}, "mean coordination number": {"bar": "missed, with an error in a change of 13% (15% among films), against a bar of 10% and 69% for predicting no change", "least_change_taken_as_resolved": "17%"}}}, "atoms_in_the_cell": {"Al": 19, "B": 7, "O": 61, "Si": 11}, "density_g_per_cm3": 2.657, "youngs_modulus_gpa": 106.588, "mean_coordination": 4.216, "mean_bond_length_angstrom": 1.706, "formation_energy_ev_per_atom": -2.978, "static_dielectric_constant": 5.597, "refractive_index": 1.576, "tauc_gap_ev": 6.565, "bulk_modulus_gpa": 64.172, "shear_modulus_gpa": 43.57, "electronic_dielectric_constant": 2.452, "hse06_gap_between_levels_at_gamma_ev": 5.823, "failures": [], "structure_from_the_learned_potential": {"cubic_cell_side_angstrom": 10.619, "positions_angstrom": {"Al": [[4.465, 2.334, 1.263], [2.151, 4.898, 4.815], [1.391, 10.351, 6.875], [6.826, 4.368, 1.532], [3.68, 10.349, 0.933], [6.568, 8.259, 8.796], [1.187, 10.397, 9.713], [7.256, 5.584, 9.403], [5.004, 4.049, 3.87], [6.623, 0.333, 7.878], [6.673, 10.475, 4.564], [5.029, 4.192, 9.649], [3.985, 3.922, 6.904], [0.168, 7.754, 7.92], [9.82, 8.878, 5.441], [4.611, 9.133, 6.453], [1.538, 2.705, 7.803], [9.811, 4.53, 7.815], [8.967, 8.12, 2.479]], "B": [[2.992, 4.677, 2.13], [1.738, 5.611, 7.728], [6.753, 2.921, 7.852], [5.923, 2.187, 5.67], [9.331, 0.496, 5.581], [9.374, 4.617, 0.185], [1.847, 7.802, 5.163]], "O": [[1.08, 3.519, 4.627], [1.711, 3.793, 9.209], [8.766, 9.16, 0.798], [5.164, 9.426, 4.682], [0.386, 5.917, 7.742], [7.319, 7.71, 2.859], [2.457, 6.586, 8.389], [0.856, 1.258, 3.215], [8.596, 5.037, 6.684], [5.71, 2.569, 4.418], [4.205, 2.899, 10.304], [1.096, 9.202, 8.34], [8.948, 4.923, 9.463], [4.013, 9.123, 2.138], [1.464, 10.406, 0.947], [5.14, 0.873, 8.544], [5.295, 0.621, 0.905], [8.46, 4.309, 1.107], [3.947, 4.435, 5.198], [6.203, 0.892, 5.956], [7.457, 7.274, 10.167], [4.493, 5.142, 8.195], [9.463, 6.896, 1.334], [3.2, 1.244, 1.921], [6.031, 5.145, 0.144], [9.918, 8.538, 3.787], [1.183, 2.426, 0.829], [7.548, 1.866, 7.938], [3.194, 10.49, 9.817], [1.017, 8.622, 5.962], [3.374, 2.391, 7.566], [6.62, 3.909, 8.788], [10.506, 3.043, 7.469], [1.55, 1.207, 5.805], [2.598, 4.744, 0.833], [4.936, 7.614, 9.194], [5.843, 3.121, 6.734], [2.487, 5.334, 3.131], [2.233, 4.603, 6.915], [0.06, 4.666, 0.424], [4.21, 7.45, 6.676], [7.954, 1.011, 0.575], [8.299, 10.207, 5.222], [9.659, 1.647, 4.975], [3.348, 10.242, 7.075], [1.644, 6.507, 5.258], [1.696, 0.981, 8.394], [7.092, 6.675, 5.229], [6.157, 9.281, 7.316], [9.225, 7.67, 6.629], [6.27, 2.681, 1.727], [2.794, 8.504, 4.439], [4.908, 7.078, 3.659], [6.377, 5.094, 3.168], [7.092, 6.689, 7.893], [7.529, 9.894, 9.213], [10.141, 10.401, 6.442], [9.883, 7.727, 9.383], [10.067, 0.198, 9.791], [4.09, 3.779, 2.374], [6.956, 0.333, 2.953]], "Si": [[0.671, 1.98, 4.696], [8.978, 7.656, 0.028], [4.066, 6.794, 8.13], [8.647, 10.452, 10.333], [1.419, 3.877, 0.135], [1.551, 1.186, 1.785], [6.705, 1.068, 1.576], [4.171, 8.531, 3.596], [8.019, 6.506, 6.547], [3.546, 0.769, 8.353], [6.479, 6.696, 3.726]]}}, "structure_relaxed_by_dft": {"cubic_cell_side_angstrom": 10.539, "positions_angstrom": {"Al": [[4.441, 2.364, 1.282], [2.075, 4.934, 4.834], [1.37, 10.242, 6.841], [6.863, 4.319, 1.494], [3.626, 10.325, 0.925], [6.552, 8.159, 8.7], [1.218, 10.375, 9.64], [7.22, 5.496, 9.28], [4.988, 4.09, 3.809], [6.6, 0.283, 7.739], [6.619, 10.306, 4.506], [5.002, 4.128, 9.572], [4.0, 3.908, 6.804], [0.805, 7.4, 8.453], [9.741, 8.799, 5.5], [4.54, 9.032, 6.367], [1.542, 2.549, 7.352], [9.677, 4.449, 7.716], [8.856, 8.195, 2.579]], "B": [[2.965, 4.758, 2.104], [1.701, 5.133, 8.013], [6.715, 2.849, 7.714], [5.826, 2.146, 5.542], [9.218, 0.513, 5.631], [9.342, 4.503, 0.131], [1.784, 7.8, 5.11]], "O": [[0.922, 3.616, 4.636], [1.81, 4.056, 9.006], [8.718, 9.083, 0.822], [5.114, 9.264, 4.605], [0.391, 5.732, 7.829], [7.227, 7.841, 3.104], [2.4, 6.458, 8.531], [0.788, 1.434, 3.128], [8.444, 4.895, 6.597], [5.628, 2.565, 4.298], [4.089, 2.897, 10.24], [1.243, 9.08, 8.36], [8.861, 4.792, 9.356], [3.955, 9.046, 2.047], [1.479, 10.422, 0.939], [5.161, 0.872, 8.472], [5.242, 0.637, 0.904], [8.492, 4.13, 1.084], [3.916, 4.473, 5.119], [6.041, 0.841, 5.835], [7.554, 7.188, 10.003], [4.443, 5.1, 8.146], [9.204, 6.804, 1.569], [3.188, 1.296, 1.976], [6.047, 5.088, 0.116], [9.873, 8.729, 3.788], [1.323, 2.516, 0.674], [7.537, 1.805, 7.735], [3.191, 10.477, 9.735], [1.033, 8.701, 5.859], [3.401, 2.364, 7.475], [6.554, 3.789, 8.701], [10.434, 2.975, 7.498], [1.481, 1.365, 5.799], [2.641, 4.919, 0.775], [4.914, 7.558, 9.186], [5.795, 3.093, 6.61], [2.358, 5.309, 3.109], [2.218, 4.484, 6.82], [0.11, 4.716, 0.336], [4.031, 7.396, 6.689], [7.891, 0.999, 0.519], [8.18, 10.159, 5.311], [9.517, 1.649, 4.954], [3.33, 10.196, 6.966], [1.524, 6.519, 5.25], [1.69, 0.98, 8.279], [6.716, 6.376, 5.236], [6.088, 9.156, 7.225], [8.893, 7.543, 6.347], [6.239, 2.67, 1.699], [2.755, 8.419, 4.344], [4.794, 6.954, 3.468], [6.386, 5.08, 3.056], [6.942, 6.55, 7.814], [7.507, 9.773, 9.097], [10.051, 10.371, 6.497], [10.179, 7.525, 9.697], [10.02, 0.176, 9.703], [4.061, 3.851, 2.323], [6.948, 0.303, 2.917]], "Si": [[0.552, 2.074, 4.633], [8.988, 7.531, 0.17], [4.002, 6.741, 8.15], [8.597, 10.344, 10.23], [1.512, 4.01, 0.062], [1.555, 1.305, 1.737], [6.667, 1.055, 1.552], [4.105, 8.432, 3.494], [7.823, 6.358, 6.425], [3.564, 0.786, 8.264], [6.368, 6.646, 3.692]]}}, "run_times": ["melt and quench on the learned potential PET-MAD-S 1.6 (with VASP's single points, to correct its pressure), 6 runs (98 to 103 atoms): 3,100 to 7,082 s each on 4 vCPUs (AMD EPYC, Intel Xeon).", "r²SCAN+rVV10 relaxation in VASP, 6 runs (98 to 103 atoms): 155 to 486 s each on 16 vCPUs (AMD EPYC, Intel Xeon).", "r²SCAN response to a field in VASP, 4 runs (98 to 103 atoms): 475 to 1,154 s each on 16 vCPUs (AMD EPYC).", "r²SCAN+rVV10 force constants in VASP, 4 runs (98 to 103 atoms): 393 to 675 s each on 16 vCPUs (AMD EPYC).", "r²SCAN+rVV10 elastic constants in VASP, 6 runs (98 to 103 atoms): 535 to 1,048 s each on 16 vCPUs (AMD EPYC).", "HSE06 levels in VASP, 4 runs (98 to 103 atoms): 88 to 152 s each on 16 vCPUs (AMD EPYC, Intel Xeon).", "r²SCAN optical spectrum in VASP, 4 runs (98 to 103 atoms): 344 to 495 s each on 16 vCPUs (AMD EPYC, Intel Xeon)."]}